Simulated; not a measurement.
{"formula": "CaAg2SbS4", "space_group": "I-4m2", "property": "plasma frequency and Fermi velocity", "method": {"name": "r²SCAN", "program": "The DFT code and BoltzTraP2 26.3.1", "known_error": "In our tests on 28 metals, its plasma frequencies missed the measured ones by 13% in the median and were mostly too high, most of all in the magnets Fe and FeSn, at 1.7 and 2.6 times the measured."}, "notes": ["BoltzTraP2 interpolated the bands from 301 irreducible k-points. The sums over the Fermi surface are at 300 K, without spin–orbit coupling. The plasma frequency is Drude's, unscreened. All electrons are taken to have one mean free path λ, which isn't calculated. Correlations that make electrons heavier are left out."], "values": {"plasma_frequency_eV": 3.33, "rms_fermi_velocity_1e5_m_per_s": 5.1, "resistivity_times_mean_free_path_1e-16_ohm_m2": 23.4, "lowest_plasma_frequency_eV": 1.81, "highest_plasma_frequency_eV": 3.88, "resistivity_times_mean_free_path_along_best_axis_1e-16_ohm_m2": 17.7, "resistivity_times_mean_free_path_along_worst_axis_1e-16_ohm_m2": 65.1}, "structure": {"cell": {"a": 5.409, "c": 11.47}, "sites": [["Ag", "2a", 0, 0, 0], ["Ag", "2c", 0, 0.5, 0.25], ["Ca", "2b", 0, 0, 0.5], ["Sb", "2d", 0, 0.5, 0.75], ["S", "4e", 0, 0, 0.251], ["S", "4f", 0, 0.5, 0.514]], "relaxed_in": "r²SCAN", "starting_structure": "a calculated one from the Alexandria database"}, "ground_state": {"method": "r²SCAN", "program": "dft", "energy_above_hull_meV_per_atom": 70, "magnetic_order": "none"}, "notes_on_the_results": {"notes": ["The plasma frequency is 3.88 eV in the ab plane and 1.81 along c, with a root mean square of 3.33. On their own k-mesh, these sums have 0.34 states per eV and atom at the Fermi level.", "The resistivity times λ is 17.7 × 10⁻¹⁶ Ω m² in the ab plane and 65.1 along c, with a harmonic mean of 23.4."]}, "run_times": {"this_property": ["r²SCAN single point with band energies, 2 runs (8 atoms, 256 k-points): 16 s (bands at 50 k-points) and 28 s (bands at 114 k-points) on 4 vCPUs (AMD EPYC).", "r²SCAN single point with band energies, 3 runs (8 atoms, 256 k-points): from 16 s (bands at 301 k-points) to 19 s (bands at 320 k-points) on 16 vCPUs (AMD EPYC), summing to 53 s.", "BoltzTraP2, band interpolation and Boltzmann transport, 3 runs (8 atoms, 3 bands): from 3 s (50 irreducible k-points) to 5 s (301 irreducible k-points) on 4 vCPUs (AMD EPYC), summing to 11 s.", "Together these used 18 vCPU-minutes."]}}